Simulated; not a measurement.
{"formula": "Sc5CoGa4", "space_group": "P4/mmm", "property": "relaxed structure and formation energy", "method": {"name": "r²SCAN", "program": "dft", "known_error": "On magnetic metals in our tests, it missed measured formation enthalpies by 0.08 eV per atom and volumes by 2% on average. Its competing phases and elements may have used any of our builds. Put on one zero, their energies agreed within 0.13 meV per atom in nine of ten, but about one magnetic run in fifty ended in another state."}, "notes": ["A learned potential took the relaxation's first steps, and DFT finished it. No distortion of lower symmetry was looked for, except any that an order of spins or orbitals brings, so the crystal may be unstable against one.", "The hull is built from a list of measured and predicted phases of these elements, in the same method. Most of those were relaxed by a learned potential and then loosely by DFT, which in a few left the potential's cell as it was.", "In our tests the cohesive energies of 22 transition metals missed by 0.4 eV per atom on average, and a compound carries its elements' errors in proportion.", "The states at the Fermi level are averaged over about 0.1 eV.", "A label such as Sc1 counts that element's sites, in the structure's order.", "The formation energy is relative to hcp Sc (ferromagnetic in r²SCAN, unlike the real metal; the moments lower that metal by about 40 meV per Sc atom), ferromagnetic fcc Co (lower in r²SCAN than its usual form) and α-Ga.", "Our list of phases has no other structure of this formula, so none was compared.", "r²SCAN puts the magnetic metals Cr, Fe and Co too low in energy beside many of their compounds, so one that has been made can seem unstable, most of all where that element is among its competing phases. In our tests, the formation energies of CoSb, Co₂P, Zr₂Co, HfCo₂, FeGe, FeSi and Cr₃Si lay about 0.1 to 0.2 eV per atom above measured ones, but those of Pt's alloys with Cr or Fe (CrPt₃, FePt, FePt₃ and Fe₃Pt) lay about as far below.", "r²SCAN can give a metal moments that are too large, or that the real one lacks, and can choose the wrong order."], "caution": "Some of these results are doubtful; see the notes after them.", "values": {"formation_energy_eV_per_atom": -0.596, "energy_above_hull_meV_per_atom": 26, "cohesive_energy_eV_per_atom": 4.22, "band_gap_eV": 0.0, "states_at_fermi_level_per_eV_per_atom": 0.38, "unenhanced_sommerfeld_coefficient_mJ_per_K2_per_mol_of_atoms": 0.9, "density_g_per_cm3": 5.17, "volume_Å3_per_atom": 18.05, "magnetic_order": "ferromagnetic", "kind_of_order_is_decided_in_this_method": false, "net_moment_μB_per_formula_unit": 0.72, "dimensions_of_bonding": 3, "is_polar": false, "nearest_neighbours_Å": {"Sc–Co": 2.75, "Sc–Ga": 2.87}, "neighbours": {"Sc1": "8 Ga at 2.90 Å and 6 Sc (4 at 3.25 and 2 at 3.55 Å)", "Sc2": "8 Ga at 2.90 Å and 6 Sc (4 at 3.25, 1 at 3.49 and 1 at 3.55 Å)", "Sc3": "4 Co at 2.75 Å, 4 Ga at 2.87 Å and 6 Sc (1 at 3.02, 4 at 3.25 and 1 at 3.49 Å)", "Co": "8 Sc at 2.75 Å and 2 Ga at 3.23 Å", "Ga1": "8 Sc at 2.90 Å and 4 Ga at 3.25 Å", "Ga2": "8 Sc (4 at 2.87 and 4 at 2.90 Å), 1 Co at 3.23 Å and 4 Ga at 3.25 Å"}, "shortest_distances_of_other_pairs_Å": {"Co–Co": 3.25}, "lowest_mixture_of_other_formulas": [{"formula": "ScGa", "space_group": "Cmcm", "share_of_atoms": 0.6, "formation_energy_eV_per_atom": -0.683, "structure_is_from": "the Materials Project"}, {"formula": "Sc2CoGa", "space_group": "P4/mmm", "share_of_atoms": 0.4, "formation_energy_eV_per_atom": -0.531, "structure_is_from": "Alexandria"}], "energy_above_that_mixture_meV_per_atom": 26}, "structure": {"cell": {"a": 3.251, "c": 17.086}, "sites": [["Sc", "1a", 0, 0, 0], ["Sc", "2g", 0, 0, 0.2076], ["Sc", "2g", 0, 0, 0.4116], ["Co", "1d", 0.5, 0.5, 0.5], ["Ga", "2h", 0.5, 0.5, 0.104], ["Ga", "2h", 0.5, 0.5, 0.3109]], "relaxed_in": "r²SCAN", "before_relaxation": {"source": "a calculated one from the Alexandria database", "space_group": "P4/mmm", "cell": {"a": 3.238, "c": 17.336}, "sites": [["Sc", "1a", 0, 0, 0], ["Sc", "2g", 0, 0, 0.208], ["Sc", "2g", 0, 0, 0.413], ["Co", "1d", 0.5, 0.5, 0.5], ["Ga", "2h", 0.5, 0.5, 0.1041], ["Ga", "2h", 0.5, 0.5, 0.3108]]}}, "notes_on_the_results": {"notes": ["The magnetic order is undecided, since the lowest states are too close to rank with confidence."]}, "run_times": {"relaxation_and_ground_state": ["The learned potential PET-OMat, first guess at the structure, which DFT may not use (10 atoms): 15 s on 4 vCPUs (Intel Xeon).", "r²SCAN single point, 6 runs (10 atoms): from 13 s (196 k-points, light settings) to 64 s (484 k-points, spin-polarised) on 4 vCPUs (Intel Xeon), summing to 2.4 min.", "r²SCAN single point, 8 runs (spin-polarised): from 7 s (20 atoms, 98 k-points, light settings) to 2.1 min (40 atoms, 64 k-points, light settings) on 16 vCPUs, summing to 5.0 min.", "r²SCAN relaxation (10 atoms, 196 k-points, spin-polarised, 7 steps): 14 s on 16 vCPUs (AMD EPYC).", "r²SCAN single point with band energies (10 atoms, 484 k-points, bands at 141 k-points, spin-polarised): 43 s on 16 vCPUs (Intel Xeon).", "Together these used 1.8 vCPU-hours."]}}